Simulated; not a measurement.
{"formula": "CsNa2CuS2", "space_group": "I4/mmm", "property": "effective masses", "method": {"name": "r²SCAN+rVV10 without spin–orbit coupling or phonons, as the bare bands' conductivity masses, averaged over each edge's carriers at 300 K", "program": "The DFT code and BoltzTraP2 26.3.1", "known_error": "In our tests against HSE06 with spin–orbit coupling, r²SCAN's mean masses were 8% off for the electrons of 12 semiconductors and 13% off for the holes of nine, which were mostly too light."}, "notes": ["A carrier's mass is the harmonic mean over directions.", "The distance to the next band is the least at one k-point, among the states within 0.1 eV of the edge.", "Spin–orbit coupling splits a degenerate valence top, and can make the holes' density-of-states mass lighter.", "Coordinates of k are in the reciprocal axes of the conventional cell.", "The remaining notes are on the crystal's structure and ground state.", "r²SCAN+rVV10 puts Cu's and Ag's filled d levels too high, so such a compound's gap is typically 0.6 to 1.1 eV too narrow, and can close."], "values": {"electron_mass_mₑ": 0.37, "electron_masses_by_direction_mₑ": {"in the ab plane": 0.42, "along c": 0.3}, "electron_density_of_states_mass_mₑ": 0.37, "effective_density_of_conduction_states_at_300_K_per_cm3": 5.6e+18, "conduction_bottom_at": "Γ", "distance_to_the_next_conduction_band_eV": 1.13, "hole_mass_mₑ": 2.2, "hole_masses_by_direction_mₑ": {"in the ab plane": 4.9, "along c": 1.1}, "hole_density_of_states_mass_mₑ": 4.7, "effective_density_of_valence_states_at_300_K_per_cm3": 2.6e+20, "valence_top_at": "zone-boundary point k = (0, 0, 1)", "distance_to_the_next_valence_band_eV": 0.0}, "structure": {"cell": {"a": 4.912, "c": 13.533}, "sites": [["Cs", "2a", 0, 0, 0], ["Na", "4d", 0, 0.5, 0.25], ["Cu", "2b", 0, 0, 0.5], ["S", "4e", 0, 0, 0.3445]], "relaxed_in": "r²SCAN+rVV10", "starting_structure": "a calculated one, made by putting other elements into a structure from the Materials Project or the Crystallography Open Database and relaxing it with the learned potential PET-OMat"}, "ground_state": {"method": "r²SCAN+rVV10", "program": "dft", "energy_above_hull_meV_per_atom": 10, "magnetic_order": "none"}, "notes_on_the_results": {"notes": ["Two bands meet at the valence top, to within 5 meV.", "The remaining notes are on the crystal's structure and ground state.", "The crystal's relaxation began in space group I4mm with 6 atoms in the primitive cell, and ended within 0.03 Å of the higher symmetry of space group I4/mmm."]}, "run_times": {"this_property": ["r²SCAN+rVV10 single point with band energies, 2 runs (6 atoms, 75 k-points): 10 s (bands at 38 k-points) and 10 s (bands at 49 k-points) on 4 vCPUs (AMD EPYC).", "r²SCAN+rVV10 single point with band energies, 4 runs (6 atoms, 75 k-points): from 6 s to 12 s (both of those: bands at 320 k-points) on 16 vCPUs, summing to 37 s.", "BoltzTraP2, band interpolation and Boltzmann transport (6 atoms, 3 bands, 507 irreducible k-points): 14 s on 4 vCPUs (AMD EPYC).", "Together these used 12 vCPU-minutes."]}}